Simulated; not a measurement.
{"formula": "Ba3Tb2O5Cl2", "space_group": "I4/mmm", "property": "vacancy", "of": {"defect": "Tb vacancy", "charge": 0}, "method": {"name": "r²SCAN supercell, relaxed in a fixed cell", "program": "our DFT code", "known_error": "In 25 pure metals the vacancy's energy was 0.3 eV from the measured one on average and up to 1.1 eV off, and five vacancies other than O's in compounds with a gap were 0.2 to 1.1 eV too low; no alloy or metallic compound was checked, and of magnetic compounds only two oxides, whose O vacancies were 0.3 and 0.9 eV too high."}, "notes": ["Only the neutral defect was calculated, though in a crystal with a gap a charged one may cost less.", "The remaining notes are on the crystal's structure and ground state.", "Tb is calculated as trivalent, with its 4f electrons held in the core, so their moment and levels are left out. Its PAW file is pslibrary's, regenerated with an added f projector that was set by agreement with VASP.", "Tb's filled 4f level can really lie above the anions' bands, and narrow the gap greatly.", "The gap in r²SCAN is usually too narrow, unless a real 4f level lies inside it."], "values": {"formation_energy_with_its_atom_put_in_its_element_eV": null, "element_as": null, "change_of_net_moment_without_4f_moments_muB": null}, "structure": {"cell": {"a": 4.444, "c": 24.975}, "sites": [["Ba", "2a", 0, 0, 0], ["Ba", "4e", 0, 0, 0.162], ["Tb", "4e", 0, 0, 0.4141], ["O", "2b", 0, 0, 0.5], ["O", "8g", 0, 0.5, 0.0975], ["Cl", "4e", 0, 0, 0.2944]], "relaxed_in": "r²SCAN", "starting_structure": "a calculated one from the Open Quantum Materials Database"}, "ground_state": {"method": "r²SCAN", "program": "our DFT code", "energy_above_hull_meV_per_atom": 6, "magnetic_order_without_4f_moments": "none"}, "notes_on_the_results": {"notes": ["Its energy isn't settled. Of the 76 atoms over 5.1 Å away, it moves 2 by more than the 0.5 Å that is allowed. The largest such move is O's 0.56 Å, so the supercell may be too small for it, or the crystal unstable. The crystal itself has a lower form, into which the defect lets it relax. With the atom put back, the supercell of 108 atoms relaxes to 3 meV per atom under the crystal, or 0.37 eV in all. There O has moved furthest, by 0.44 Å, and to within 0.1 Å the space group is Fmm2. In a supercell of 108 atoms that repeats every 13.3 Å, the calculation gave 11.90 eV for the vacancy, against hcp Tb (space group P6_3/mmc; taken without spin, though weak 5d moments would lower that metal by about 20 meV per atom in r²SCAN with 4f frozen). The vacancy is set against the supercell relaxed without it, which lies 0.37 eV under the undistorted crystal. The cell's net moment changed by 1.00 μB. A lone vacancy's energy in this crystal may be very different, so nothing here counts as a value. A learned potential (PET-OMat) finds the crystal itself ready to distort, as DFT does, so DFT started from the undistorted crystal. There was no general search for other minima, and one may be lower. Four further starting structures for DFT had a new bond between two of the vacancy's anions, or one anion moved into the empty site. One of the first kind gave the lowest form. Its lead over the other forms may include the crystal's own gain."]}, "run_times": {"this_property": ["The learned potential PET-OMat, relaxations of a supercell with a vacancy (107 atoms, 1 defect position): 91 s on 16 vCPUs (Intel Xeon).", "Our DFT code, r²SCAN relaxation in a fixed cell, 11 runs (4 k-points): from 80 s (107 atoms, 10 steps) to 6.3 min (107 atoms, 17 steps) on 16 vCPUs, summing to 36 min.", "Our DFT code, r²SCAN single point, 13 runs: from 52 s (108 atoms, 2×2×2 k-mesh) to 3.2 min (107 atoms, 2×2×2 k-mesh, spin-polarised) on 16 vCPUs (Intel Xeon), summing to 28 min.", "Our DFT code, r²SCAN single point, 2 runs (12 atoms): 7 s (36 k-points) and 9 s (72 k-points) on 4 vCPUs (Intel Xeon).", "Together these used 18 vCPU-hours.", "Its runs, timed or not, include those on the perfect crystal, but not any shared ones behind its element's energy."]}}